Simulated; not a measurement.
{"formula": "Zr2Pd2In", "space_group": "P4/mbm", "property": "orbital make-up of the electronic states", "method": {"name": "r²SCAN, with Löwdin's projections of the states", "program": "our DFT code", "known_error": "In our tests on 61 crystals, our DFT code and VASP agreed within 0.05 eV on a centre and 1 point on a share nine times in ten, but another choice of orbitals often changes a share by 10 to 60% of itself, and typically moves a centre by 0.1 eV, or by 0.3 for an early metal's d and 0.7 for a metal's p."}, "notes": ["Our DFT code projects the states on free atoms' orbitals, made orthogonal by Löwdin's method, and our own script averages over energy, so counts and shares are approximate.", "A shell's centre is the mean energy of the middle 80% of its filled states, over all its element's atoms, and its marks are the means around their 10% and 90% points. Its count includes its share of the bonds, so a formally empty shell has one too.", "Energies are from the Fermi level, and states are counted down to −12 eV, or −17 for Zr 4d, In 5s and In 5p. A shell may have gaps between its marks, so its centre is a mean and needn't be a level. Weight in a distant band can pull a mark far out, and the centre too.", "Densities of states are of both spins, and are converged to about 5%, except beside narrow peaks and in dips. Those at the Fermi level are averaged over about 0.1 eV, so beside a steep edge they take in its tail.", "The rest of the states lies in shells that aren't named, such as most elements' outer s, or in no orbital, as between the atoms. Most metals' empty p shells aren't projected on, so their neighbours' counts and shares take in part of that weight.", "These states are calculated without spin–orbit coupling, which would split In 5p."], "values": {"filled_shells": {"Zr 4d": {"electrons_per_atom": 2.9, "centre_eV": -2.42, "lower_mark_eV": -5.2, "upper_mark_eV": -0.3}, "Pd 4d": {"electrons_per_atom": 9.2, "centre_eV": -3.97, "lower_mark_eV": -5.0, "upper_mark_eV": -2.6}, "In 5s": {"electrons_per_atom": 1.2, "centre_eV": -6.01, "lower_mark_eV": -7.7, "upper_mark_eV": -2.2}, "In 5p": {"electrons_per_atom": 2.4, "centre_eV": -2.66, "lower_mark_eV": -5.5, "upper_mark_eV": -0.5}}, "states_at_the_fermi_level_per_eV_per_atom": 0.54, "mean_states_per_eV_per_atom_in_ranges_from_the_fermi_level": {"−1.5 to 0 eV": 0.6, "−0.3 to 0 eV": 0.55, "0 to 0.3 eV": 0.58, "0 to 1.5 eV": 0.67}, "shares_at_the_fermi_level_percent": {"Zr 4d": 59, "In 5p": 13, "Pd 4d": 11, "In 5s": 1, "the rest": 17}, "states_at_the_fermi_level_per_eV_per_atom_of_its_element": {"Zr 4d": 0.79, "Pd 4d": 0.14, "In 5s": 0.021, "In 5p": 0.35}}, "structure": {"cell": {"a": 7.523, "c": 3.414}, "sites": [["Zr", "4g", 0.1701, 0.6701, 0], ["Pd", "4h", 0.3714, 0.8714, 0.5], ["In", "2b", 0, 0, 0.5]], "relaxed_in": "r²SCAN", "starting_structure": "a calculated one from the Open Quantum Materials Database"}, "ground_state": {"method": "r²SCAN", "program": "our DFT code", "energy_above_hull_meV_per_atom": 9, "magnetic_order": "none"}, "notes_on_the_results": {"notes": ["Within 1.5 eV of the Fermi level the density of states, per eV and atom and averaged over about 0.1 eV, is highest (1.07) at +0.95 eV. Within 1.5 eV of the Fermi level it is lowest (0.46) at +0.65 eV.", "The remaining notes are on the crystal's structure and ground state.", "The crystal lies 9 meV per atom above another structure of this formula, one from the Materials Project in space group P4_2/mnm."]}, "run_times": {"this_property": ["Our DFT code, r²SCAN single point with density of states (10 atoms, 250 k-points, 1,539-point k-mesh for the density of states): 20 s on 16 vCPUs (AMD EPYC)."]}}